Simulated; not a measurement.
{"formula": "Cu2CoSe4", "space_group": "Imma", "property": "relaxed structure and formation energy", "method": {"name": "r²SCAN", "program": "dft", "known_error": "On compounds other than oxides and halides in our tests, it missed measured formation enthalpies by 0.06 eV per atom and volumes by 1.6% on average. Its competing phases and elements may have used any of our builds. Put on one zero, their energies agreed within 0.13 meV per atom in nine of ten, but about one magnetic run in fifty ended in another state."}, "notes": ["A learned potential took the relaxation's first steps, and DFT finished it. No distortion of lower symmetry was looked for, except any that an order of spins or orbitals brings, so the crystal may be unstable against one.", "The hull is built from a list of measured and predicted phases of these elements, in the same method. Most of those were relaxed by a learned potential and then loosely by DFT, which in a few left the potential's cell as it was.", "In our tests the cohesive energies of 22 transition metals missed by 0.4 eV per atom on average, and a compound carries its elements' errors in proportion.", "The states at the Fermi level are averaged over about 0.1 eV.", "A label such as Cu1 counts that element's sites, in the structure's order.", "The formation energy is relative to fcc Cu, ferromagnetic fcc Co (lower in r²SCAN than its usual form) and trigonal Se.", "Our list of phases has no other structure of this formula, so none was compared."], "values": {"formation_energy_eV_per_atom": -0.219, "energy_above_hull_meV_per_atom": 49, "cohesive_energy_eV_per_atom": 3.45, "band_gap_eV": 0.0, "states_at_fermi_level_per_eV_per_atom": 0.6, "unenhanced_sommerfeld_coefficient_mJ_per_K2_per_mol_of_atoms": 1.41, "density_g_per_cm3": 6.46, "volume_Å3_per_atom": 18.44, "magnetic_order": "none", "dimensions_of_bonding": 3, "is_polar": false, "nearest_neighbours_Å": {"Cu–Se": 2.35, "Co–Se": 2.37}, "neighbours": {"Cu1": "6 Se (4 at 2.46 and 2 at 2.50 Å) [CuSe₆ octahedron, angles 83 to 97°]", "Cu2": "4 Se (2 at 2.35 and 2 at 2.39 Å) [CuSe₄ tetrahedron, angles 105 to 112°]", "Co": "6 Se (2 at 2.37 and 4 at 2.39 Å) [CoSe₆ octahedron, angles 84 to 96°]", "Se1": "2 Co at 2.39 Å and 2 Cu at 2.39 and 2.50 Å", "Se2": "3 Cu (1 at 2.35 and 2 at 2.46 Å) and 1 Co at 2.37 Å"}, "shortest_distances_of_other_pairs_Å": {"Co–Co": 3.54, "Cu–Co": 3.58, "Cu–Cu": 3.58}, "lowest_mixture_of_other_formulas": [{"formula": "CuCo2Se4", "space_group": "Fd-3m", "share_of_atoms": 0.5, "formation_energy_eV_per_atom": -0.361, "structure_is_by_analogy": true}, {"formula": "CuSe", "space_group": "P-3m1", "share_of_atoms": 0.429, "formation_energy_eV_per_atom": -0.203, "structure_is_from": "our own calculations"}, {"formula": "Se", "share_of_atoms": 0.071}], "energy_above_that_mixture_meV_per_atom": 49}, "structure": {"cell": {"a": 7.083, "b": 7.168, "c": 10.166}, "sites": [["Cu", "4a", 0, 0, 0], ["Cu", "4e", 0, 0.25, 0.6242], ["Co", "4c", 0.25, 0.25, 0.25], ["Se", "8h", 0, 0.0271, 0.2452], ["Se", "8i", 0.2367, 0.25, 0.0172]], "relaxed_in": "r²SCAN", "before_relaxation": {"source": "a calculated one from the Alexandria database", "space_group": "Imma", "cell": {"a": 7.153, "b": 7.175, "c": 10.322}, "sites": [["Cu", "4a", 0, 0, 0], ["Cu", "4e", 0, 0.25, 0.6215], ["Co", "4c", 0.25, 0.25, 0.25], ["Se", "8h", 0, 0.028, 0.2454], ["Se", "8i", 0.2359, 0.25, 0.02]]}}, "notes_on_the_results": {"notes": ["Through its 6 Se, Cu1 shares edges with 2 Cu and 4 Co, and corners with 6 Cu (Cu–Se–Cu 119 to 120°). Through its 4 Se, Cu2 shares corners with 6 Cu (Cu–Se–Cu 119 to 120°) and 6 Co. Through its 6 Se, Co shares edges with 4 Cu and 2 Co, and corners with 6 Cu.", "No lower state came from starting with parallel or opposed spins."]}, "run_times": {"relaxation_and_ground_state": ["The learned potential PET-OMat, first guess at the structure, which DFT may not use (14 atoms): 11 s on 4 vCPUs (Intel Xeon).", "r²SCAN single point, 3 runs (14 atoms): from 21 s (6×6×6 k-mesh, light settings) to 27 s (48 k-points, spin-polarised) on 4 vCPUs (AMD EPYC), summing to 70 s.", "r²SCAN single point, 24 runs: from 9 s (14 atoms, 192 k-points, spin-polarised, light settings) to 1.9 min (28 atoms, 72 k-points, spin-polarised, light settings) on 16 vCPUs, summing to 15 min.", "r²SCAN relaxation (14 atoms, 144 k-points, 5 steps): 13 s on 16 vCPUs (AMD EPYC).", "r²SCAN single point with band energies (14 atoms, 192 k-points, bands at 152 k-points): 18 s on 16 vCPUs (AMD EPYC).", "Together these used 4.1 vCPU-hours."]}}